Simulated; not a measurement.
{"formula": "Mn6Ge2B", "space_group": "P-62m", "property": "surface energy and work function", "of": {"face": "(1 0 -1 0)", "termination": "Mn, with Ge at 0.31 Å beneath it as cut"}, "method": {"name": "r²SCAN on a slab", "program": "dft", "known_error": "In our r²SCAN tests on four faces of Fe and Ni, work functions were 0.25 to 1.0 eV too low, and Fe's mean surface energy matched measurement; other magnets' are untested."}, "notes": ["The slab was started in the crystal's magnetic order, and no other was tried at the face.", "The surface stress is rough: in our test on one face of a metal, it went from 0.8 to 1.9 N/m with the mesh and the thickness.", "The moments are sizes, for each element's outermost atoms, however deep those lie. Each is within a sphere whose radius is about 0.4 of its atom's shortest bond, so a change in that bond at the face changes the value by that alone.", "The cut breaks 29.2 Mn–Ge (2.54 to 2.55 Å) and 19.5 Mn–Mn (2.91 Å) bonds per nm², for the two new faces together.", "The slab is bare and stoichiometric. A learned potential (PET-OMat) chose its cut and starting positions, from which r²SCAN relaxed it. A reconstruction may have been missed, and no other thickness was tried.", "The remaining notes are on the crystal's structure and ground state.", "r²SCAN can give a metal moments that are too large, or that the real one lacks, and can choose the wrong order.", "r²SCAN's large moments on Mn made several metals' volumes over 5% too large in our tests."], "structure": {"cell": {"a": 6.468, "c": 3.176}, "sites": [["Mn", "3f", 0.2347, 0, 0], ["Mn", "3g", 0.6109, 0, 0.5], ["Ge", "2c", "1/3", "2/3", 0], ["B", "1b", 0, 0, 0.5]], "relaxed_in": "r²SCAN", "starting_structure": "a guess, made by putting other elements into another crystal's structure, and relaxing or resizing it with learned potentials", "slab": {"atoms": 18, "thickness_A": 11.2, "surface_cell": {"a": 3.18, "b": 6.47, "gamma": 90.0}}}, "values": {"surface_energy_J_per_m2": 1.64, "work_function_eV": 4.2, "tensile_surface_stress_averaged_over_directions_N_per_m": 1.1, "outer_atoms_move_out_from_slab_middle_A": {"Mn": -0.04}, "moment_within_spheres_of_topmost_atoms_μB": {"Mn": 3.88}, "their_moment_within_spheres_in_the_crystal_μB": {"Mn": 3.32}}, "ground_state": {"method": "r²SCAN", "program": "dft", "energy_above_hull_meV_per_atom": 21, "magnetic_order": "ferromagnetic"}, "run_times": {"this_property": ["The learned potential PET-OMat, first guess at the structure, which DFT may not use (9 atoms): 10 s on 4 vCPUs (AMD EPYC).", "The learned potential PET-OMat, screening and relaxations of candidate slabs, 3 runs (at most 96 atoms): from 71 s (1 face) to 4.7 min (9 faces) on 16 vCPUs, summing to 7.2 min.", "r²SCAN relaxation in a fixed cell, 3 runs (spin-polarised, cell with vacuum, 5 steps): from 68 s (18 atoms, 72 k-points) to 2.2 min (36 atoms, 36 k-points) on 16 vCPUs, summing to 4.5 min.", "r²SCAN single point, 6 runs (spin-polarised): from 27 s (9 atoms, 1,701 k-points) to 3.1 min (36 atoms, 90 k-points, cell with vacuum) on 16 vCPUs, summing to 7.4 min.", "Together these used 5.1 vCPU-hours.", "These runs were for 3 cuts of its faces together."]}}